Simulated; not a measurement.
{"formula": "KLaFe(CN)6", "space_group": "P-31c", "property": "relaxed structure and formation energy", "method": {"name": "r²SCAN", "program": "dft", "known_error": "On compounds other than oxides and halides in our tests, it missed measured formation enthalpies by 0.06 eV per atom and volumes by 1.6% on average. Its competing phases and elements may have used one too. Put on one zero, their energies agreed within 0.13 meV per atom in nine of ten, but about one magnetic run in fifty ended in another state."}, "notes": ["A learned potential took the relaxation's first steps, and DFT finished it. No distortion of lower symmetry was looked for, except any that an order of spins or orbitals brings, so the crystal may be unstable against one.", "The hull is built from a list of measured and predicted phases of these elements, in the same method. Most of those were relaxed by a learned potential and then loosely by DFT, which in a few left the potential's cell as it was.", "In our tests the cohesive energies of 22 transition metals missed by 0.4 eV per atom on average, and a compound carries its elements' errors in proportion.", "Our list of phases has no other structure of this formula, so none was compared.", "The gap in r²SCAN is typically 20 to 30% too narrow, by our tests."], "values": {"formation_energy_eV_per_atom": -0.328, "energy_above_hull_meV_per_atom": 131, "cohesive_energy_eV_per_atom": 5.92, "band_gap_eV": 3.81, "gap_is_direct": false, "least_direct_gap_eV": 3.83, "density_g_per_cm3": 2.36, "volume_Å3_per_atom": 18.25, "magnetic_order": "none", "dimensions_of_bonding": 3, "is_polar": false, "nearest_neighbours_Å": {"C–N": 1.17, "Fe–C": 1.87, "La–N": 2.52, "K–N": 2.88}, "neighbours": {"K": "6 N at 2.88 Å [KN₆ octahedron, angles 74 to 100°]", "La": "6 N at 2.52 Å [LaN₆ octahedron, angles 85 to 94°]", "Fe": "6 C at 1.87 Å [FeC₆ octahedron]", "C": "1 N at 1.17 Å and 1 Fe at 1.87 Å (N–C–Fe 179°)", "N": "1 C at 1.17 Å, 1 La at 2.52 Å and 1 K at 2.88 Å"}, "lowest_mixture_of_other_formulas": [{"formula": "La2(CN2)3", "space_group": "C2/m", "share_of_atoms": 0.367, "formation_energy_eV_per_atom": -0.923, "structure_is_by_analogy": true}, {"formula": "C", "share_of_atoms": 0.217}, {"formula": "KC2N3", "space_group": "P2_1/c", "share_of_atoms": 0.2, "formation_energy_eV_per_atom": -0.256, "structure_is_from": "the Materials Project"}, {"formula": "FeN", "space_group": "F-43m", "share_of_atoms": 0.133, "formation_energy_eV_per_atom": -0.15, "structure_is_from": "the Materials Project"}, {"formula": "K2CN2", "space_group": "C2/m", "share_of_atoms": 0.083, "formation_energy_eV_per_atom": -0.598, "structure_is_from": "the Materials Project"}], "energy_above_that_mixture_meV_per_atom": 131}, "measured": ["Measured at 150 K: a = 7.185 Å and c = 12.238 Å (Duyker et al., Chemical Science, 2014; COD 1516509). The relaxed volume is 0.1% larger. In the measured cell, the relaxed fractional coordinates put every atom within 0.08 Å of its measured place.", "Measured: volume 18.24 Å³/atom (150 K, diffraction)."], "structure": {"cell": {"a": 7.164, "c": 12.322}, "sites": [["K", "2c", "1/3", "2/3", 0.25], ["La", "2d", "2/3", "1/3", 0.25], ["Fe", "2b", 0, 0, 0], ["C", "12i", 0.0225, 0.2246, 0.5871], ["N", "12i", 0.038, 0.3666, 0.6411]], "relaxed_in": "r²SCAN", "before_relaxation": {"source": "a measured one from the Crystallography Open Database", "space_group": "P-31c", "cell": {"a": 7.185, "c": 12.238}, "sites": [["K", "2c", "1/3", "2/3", 0.25], ["La", "2d", "2/3", "1/3", 0.25], ["Fe", "2b", 0, 0, 0], ["C", "12i", 0.0311, 0.233, 0.584], ["N", "12i", 0.0381, 0.375, 0.639]]}}, "notes_on_the_results": {"notes": ["The formation energy is relative to bcc K, double hcp La, ferromagnetic bcc Fe, graphite and N₂ molecules.", "The relaxed crystal is itself among the listed phases, and the Materials Project or the COD lists a sample in its space group.", "No moments survive from a start with parallel spins.", "The band gap is indirect, from M to Γ. The least direct gap lies at M."]}, "run_times": {"relaxation_and_ground_state": ["r²SCAN single point, 2 runs (30 atoms): 11 s (75 k-points) and 15 s (32 k-points, spin-polarised) on 16 vCPUs (AMD EPYC).", "r²SCAN relaxation (30 atoms, 32 k-points, 7 steps): 16 s on 16 vCPUs (AMD EPYC).", "r²SCAN single point with band energies, 2 runs (30 atoms, 32 k-points): 8 s (bands at 9 k-points) and 13 s (bands at 25 k-points) on 16 vCPUs (AMD EPYC).", "Together these used 17 vCPU-minutes."]}}